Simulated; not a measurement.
{"formula": "In2AsSe", "space_group": "P4/mmm", "property": "Bader charges", "method": {"name": "r²SCAN, with Bader's analysis of the density", "program": "our DFT code", "known_error": "In our tests on over 100 crystals, our DFT code's and VASP's mean charges of an element differed by 0.01 e in the median, and by about 0.3 e at most, in perchlorates, where our DFT code's match a calculation with all the electrons."}, "notes": ["A Bader charge is not an oxidation state: in a salt it's usually smaller, and in an alloy it also counts how the atoms share the space.", "Our own script averages the atoms' charges, and gives any maximum of the density on a bond between two like atoms of a non-metal or metalloid to those atoms.", "Electrons between the atoms, as in an electride, count as an atom's unless the density has a maximum there."], "structure": {"cell": {"a": 4.076, "c": 5.715}, "sites": [["In", "1a", 0, 0, 0], ["In", "1d", 0.5, 0.5, 0.5], ["As", "1b", 0, 0, 0.5], ["Se", "1c", 0.5, 0.5, 0]], "relaxed_in": "r²SCAN", "starting_structure": "a calculated one from the Alexandria database"}, "values": {"mean_charges_e": {"In": 0.89, "As": -0.87, "Se": -0.92}, "mean_basin_volumes_Å3": {"In": 19.8, "As": 27.7, "Se": 27.6}}, "ground_state": {"method": "r²SCAN", "program": "our DFT code", "energy_above_hull_meV_per_atom": 122, "magnetic_order": "none"}, "run_times": {"this_property": ["Our DFT code, r²SCAN single point with Bader charges (4 atoms, 2,048 k-points): 17 s on 4 vCPUs (AMD EPYC)."]}}